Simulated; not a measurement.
{"formula": "CaZnSi", "space_group": "P6_3/mmc", "property": "band gap", "method": {"name": "HSE06, without phonons or spin–orbit coupling", "program": "dft", "known_error": "In our tests HSE06 closed several narrow gaps, of up to 0.3 eV, and an optical one of 0.75 eV. A zero can also be false where the real crystal has a lower symmetry."}, "notes": ["The remaining notes are on the crystal's structure and ground state.", "A crystal with this formula and space group has been made, but this one began from another, predicted structure, and needn't have the same arrangement of atoms."], "structure": {"cell": {"a": 4.156, "c": 17.065}, "sites": [["Ca", "2a", 0, 0, 0], ["Ca", "2b", 0, 0, 0.25], ["Zn", "4f", "1/3", "2/3", 0.1251], ["Si", "4f", "1/3", "2/3", 0.6232]], "relaxed_in": "r²SCAN", "starting_structure": "a calculated one from the Alexandria database"}, "values": {"band_gap_eV": 0.0}, "ground_state": {"method": "r²SCAN", "program": "dft", "energy_above_hull_meV_per_atom": 23, "band_gap_eV": 0.0, "magnetic_order": "none"}, "notes_on_the_results": {"notes": ["The remaining notes are on the crystal's structure and ground state.", "The crystal lies 23 meV per atom above another structure of this formula, one from the Materials Project in space group P6_3/mmc too but with its atoms arranged differently."]}, "run_times": {"this_property": ["HSE06 single point with band energies (12 atoms, 98 k-points, bands at 4 k-points): 21 s on 16 vCPUs (AMD EPYC)."]}}